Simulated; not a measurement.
{"formula": "Fe5Sn", "space_group": "P-3m1", "property": "magnetic ground state among collinear orders", "method": {"name": "r²SCAN", "program": "dft", "known_error": "On metals of V to Ni other than oxides and halides in our tests, it told rightly whether a magnet has a net moment or is an antiferromagnet in 82 of 96, made strong magnets' net moments 14% too large on average, and gave moments to 13 of 22 that have no magnetic order. Its competing phases and elements may have used one too. Put on one zero, their energies agreed within 0.13 meV per atom in nine of ten, but about one magnetic run in fifty ended in another state."}, "notes": ["The moments are spins alone, and a site's is that within a sphere whose radius is about 0.4 of its atom's shortest bond.", "A label such as Fe1 counts that element's sites, in the structure's order.", "The values with spin–orbit coupling rest on a further run, with no atom moved and the spins started along c. All the others leave it out.", "Moments that are too large can reverse the polarisation's sign, as they do in iron.", "r²SCAN puts the magnetic metals Cr, Fe and Co too low in energy beside many of their compounds, so one that has been made can seem unstable, most of all where that element is among its competing phases. r²SCAN puts grey tin, the reference for Sn, about 0.1 eV per atom too far below white tin, the metal (against the real difference in Mehl et al., arXiv:2010.07168). So a metal's formation energy can be about 0.1 eV too high for each Sn atom, as our fit to measured intermetallics also finds, with a wide scatter. That changes its energy above the hull only where elemental Sn is a competing phase.", "In our tests r²SCAN made most magnetic metals' net moments too large, a few by over half. A weak moment can be several times too large, and even a large one may not be real."], "caution": "Some of these results are doubtful; see the notes after them.", "structure": {"cell": {"a": 4.176, "c": 5.222}, "sites": [["Fe", "1a", 0, 0, 0], ["Fe", "2d", "1/3", "2/3", 0.1717], ["Fe", "2d", "1/3", "2/3", 0.7068], ["Sn", "1b", 0, 0, 0.5]], "relaxed_in": "r²SCAN", "starting_structure": "a calculated one from the Alexandria database"}, "values": {"magnetic_order": "ferromagnetic", "kind_of_order_is_decided_in_this_method": true, "net_moment_μB_per_formula_unit": 13.06, "magnetisation_T": 1.93, "site_moments_μB": {"Fe1": 2.87, "Fe2": 2.77, "Fe3": 2.64, "Sn": -0.07}, "spin_polarisation_at_fermi_level_percent": -36, "with_spin_orbit": {"sizes_of_spin_moments_μB": {"Fe": {"from": 2.63, "to": 2.86}}, "net_spin_moment_μB_per_formula_unit": 13.04}, "without_it_on_the_same_k_points": {"sizes_of_spin_moments_μB": {"Fe": {"from": 2.64, "to": 2.86}}, "net_spin_moment_μB_per_formula_unit": 13.05}, "list_of_orders": [{"order": "parallel spins", "energy_meV_per_magnetic_atom": 0}, {"order": "spins opposed in none of the Fe2–Fe3 pairs at 2.43 Å, none at 2.49 Å, none of the Fe1–Fe2 pairs at 2.57 Å and all of the Fe2–Fe3 pairs at 2.80 Å", "energy_meV_per_magnetic_atom": 74}, {"order": "spins opposed in none of the Fe2–Fe3 pairs at 2.43 Å, 1/3 at 2.49 Å, 1/3 of the Fe1–Fe2 pairs at 2.57 Å and none of the Fe2–Fe3 pairs at 2.80 Å", "energy_meV_per_magnetic_atom": 149}, {"order": "spins opposed in all of the Fe2–Fe3 pairs at 2.43 Å, 1/3 at 2.49 Å, 1/3 of the Fe1–Fe2 pairs at 2.57 Å and none of the Fe2–Fe3 pairs at 2.80 Å", "energy_meV_per_magnetic_atom": 272}]}, "ground_state": {"method": "r²SCAN", "program": "dft", "energy_above_hull_meV_per_atom": 49}, "notes_on_the_results": {"notes": ["By their coarse meshes of k-points, the list's energies can be several meV off.", "The polarisation is averaged over about 0.1 eV, and is negative since it favours the minority spin.", "This is the lowest state found from 20 collinear starts. The list's distances and energies, per Fe, are from rougher runs with fewer k-points, on the structure relaxed from parallel spins. With the two compared states relaxed and with the full k-points, the best other state lies 70 meV per Fe higher. The list leaves out further states, from +192 up."]}}